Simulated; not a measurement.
{"fragment": "SiH3OC(CF3)(CHC(CF3)(O))", "formula": "SiC5H4O2F6", "face": "Ir(111)", "about": "Part of a network of reactions for the thermal atomic layer deposition of Ir on itself. The slab was cut from the crystal at rev-vdW-DF2's lattice (a = 3.859 Å), and is 11.1 Å thick, with its lowest 67% of atoms held. In rev-vdW-DF2's tests of this slab with Cl, CO and an adatom, a finer k-mesh than the energies' moved an energy of adsorption by up to 0.02 eV (1.0%), a wider cell (where the site was the same) by 0.05 eV (2.3%), and more held layers by 0.06 eV (2.9%), where the percentages are of those energies' mean size.", "method": "Plane-wave PAW DFT. rev-vdW-DF2 made the structures and vibrations, from starts that learned potentials proposed, and r²SCAN+rVV10, optB88-vdW and RPBE are single points on those structures. optB88-vdW is close kin to rev-vdW-DF2, so their agreement shows little, and RPBE has no dispersion, so it binds large fragments too weakly. A star marks what is adsorbed. Each fragment is alone in its cell on a clean face, where a film that grows is crowded and rough. Energies are electronic, with no zero-point energy unless they say so. The slab is Ir150, with its lowest 100 atoms held, in a cell of 1.61 nm² by 35 Å, with a dipole correction. Its k-mesh is 2×2 shifted for structures and 3×3 shifted for energies, which are extrapolated from a Gaussian smearing of 0.2 eV. Each energy had a search for lower electronic states. rev-vdW-DF2's also tested for a magnet, and the other methods have spin only where it found one. Free molecules and solids were relaxed in rev-vdW-DF2 too, in cells and meshes of their own, and each method has one cutoff for them and the slab. Atoms count as bonded within 1.22 times the sum of their covalent radii plus 0.1 Å, and hollows of different stacking aren't told apart. Wavenumbers are with the slab held still, so by the reduced mass the stretch of a bond to one of its atoms is too low, by up to about half where that atom is much the lighter.", "search": "The learned potential PET-MAD relaxed 112 starts, which were made by bringing the free molecule down onto the face, so a form that lies behind a barrier isn't among them. It then tried 96 changes to the lowest. Another learned potential relaxed 144 more starts. DFT relaxed 4 of the proposed structures.", "known_errors": ["Against 9 binding energies of H, O and small molecules on Ru, Rh and Ir, derived from measurements, the mean absolute error was 0.33 eV (29% of the mean size) in rev-vdW-DF2, 0.49 (43%) in r²SCAN+rVV10, 0.33 (29%) in optB88-vdW and 0.29 (25%) in RPBE. In rev-vdW-DF2, all of them were too strong. RPBE's error is mostly that of NH₃ and two alkanes, which it binds too weakly or not at all. In rev-vdW-DF2, 7 differences between them of over 0.2 eV (0.61 on average) were 25% off, and 100% had the right sign. So rev-vdW-DF2 missed our pass mark (0.2 eV and 25%, with differences under 50% off and 85% right in sign). Trends between faces are barely tested. No measured case had a halogen, a precursor or a large ligand, or was on Mo or a compound.", "A random 75 early fragments were searched again, about three times as hard and from another seed. In rev-vdW-DF2 that found a state over 0.1 eV lower (3% of a mean formation energy) in 6 of them, by at most 0.8 eV. The larger ones among them had had about 50 to 65 starts on PET-MAD, where later ones have 112."], "first_starts_that_became_something_else_on_PET-MAD": {"cyclo[C(CF3)CHC(CF3)OSiHO]* + 2 H*": 64, "SiOC(CF3)(CHC(CF3)(O))* + 3 H*": 12, "cyclo[C(CF3)CHC(CF3)OSiO]* + 3 H*": 10, "SiHOC(CF3)(CHC(CF3)(O))* + 2 H*": 7, "others": 1}, "adsorption_energy_eV": {"reaction": "SiH3OC(CF3)(CHC(CF3)(O))(g) → SiH3OC(CF3)(CHC(CF3)(O))*", "rev-vdW-DF2": -0.21, "r²SCAN+rVV10": -0.34, "optB88-vdW": -0.32, "RPBE": 0.12, "range": "0.46 eV, 186% of their mean size (0.13 eV without RPBE)", "signs": "differ, but only by RPBE's"}, "formation_energy_eV": {"reaction": "2 H2O(g) + 5 CH4(g) + SiH4(g) + 6 HF(g) → SiH3OC(CF3)(CHC(CF3)(O))* + 15 H2(g)", "rev-vdW-DF2": 9.31, "r²SCAN+rVV10": 9.96, "optB88-vdW": 8.9, "RPBE": 11.44, "range": "2.54 eV, 26% of their mean size (1.06 eV without RPBE)", "signs": "agree"}, "desorption": {"about": "Whole, by detailed balance with an ideal gas, assuming that every collision sticks with no barrier, on 15 sites a nm². It may react sooner. The adsorbate's atoms vibrate harmonically on a rigid slab, with imaginary modes and those under 50 cm⁻¹ raised to that, which understates the entropy of what is loosely bound.", "°C": [200, 300, 400], "rev-vdW-DF2_zero_point_change_on_adsorbing_eV": 0.02, "unbound_at_this_structure_or_too_weakly_bound_for_a_rate_in": ["rev-vdW-DF2", "r²SCAN+rVV10", "optB88-vdW", "RPBE"]}, "in_rev-vdW-DF2": {"bonded": "no bond to the slab", "bonds_to_the_slab_Å": "none, and the nearest contact is 3.34 Å", "own_bonds_Å": {"O1–C2": 1.23, "C2–C3": 1.45, "C3–C5": 1.36, "C5–O6": 1.32, "O6–Si7": 1.71, "Si7–H8": 1.49, "Si7–H9": 1.48, "Si7–H10": 1.48, "C5–C11": 1.53, "C11–F12": 1.35, "C11–F13": 1.35, "C11–F14": 1.35, "C2–C15": 1.56, "C15–F16": 1.36, "C15–F17": 1.36, "C15–F18": 1.33}, "bader_charge_e": -0.04, "bader_charges_e": {"O1": -1.08, "C2": 0.99, "C3": -0.01, "C5": 0.68, "O6": -1.33, "Si7": 2.8, "C11": 1.76, "F12": -0.64, "F13": -0.63, "F14": -0.62, "C15": 1.75, "F16": -0.62, "F17": -0.62, "F18": -0.62}, "work_function_eV": {"clean": 5.75, "with_it": 5.73}, "largest_move_of_a_slab_atom_Å": 0.0, "wavenumbers_cm-1": "8 13 15 18 24 27 30 36 57 79 87 111 129 205 224 242 291 295 300 329 367 415 486 502 529 544 633 664 677 695 705 718 753 790 827 897 932 941 973 1059 1070 1076 1116 1130 1153 1221 1283 1425 1584 1693 2180 2205 2243 3136", "structure_Å": "O1 0.00 0.00 8.29; C2 0.80 -0.45 7.48; C3 0.72 -0.35 6.04; H4 1.48 -0.83 5.43; C5 -0.33 0.25 5.41; O6 -1.35 0.89 5.93; Si7 -1.52 1.96 7.25; H8 -2.36 3.02 6.62; H9 -0.20 2.54 7.61; H10 -2.27 1.33 8.36; C11 -0.44 0.19 3.89; F12 0.58 -0.49 3.32; F13 -0.45 1.44 3.37; F14 -1.60 -0.41 3.52; C15 2.03 -1.25 8.01; F16 3.18 -0.65 7.60; F17 2.03 -2.51 7.50; F18 2.04 -1.33 9.34"}, "doubts": ["Some of these results are doubtful; see the notes after them."], "notes_on_the_results": {"doubts": ["In DFT 3 of its 4 starts didn't stay whole, and the lowest of those became cyclo[C(CF3)CHC(CF3)OSiHO]* + 2 H*, so this minimum may be a high and short-lived one, whose energy is no guide to how strongly the face binds it."]}, "run_times": ["a search for a fragment's poses with the learned potential PET-MAD (168 atoms): 2,885 s on 16 vCPUs (AMD EPYC).", "relaxations with a learned potential, and not DFT (168 atoms): 71 s on one shared H100.", "rev-vdW-DF2 relaxation of a slab, 5 runs (150 to 168 atoms): 177 to 6,516 s each on 16 vCPUs (AMD EPYC, Intel Xeon).", "a run of the DFT code that needed more memory, 2 runs (150 to 168 atoms): 525 to 597 s each on 16 vCPUs (Intel Xeon).", "rev-vdW-DF2 single point on a slab, with a search for lower electronic states (150 atoms): 1,203 s on 32 vCPUs (Intel Xeon).", "r²SCAN+rVV10 single point on a slab, with a search for lower electronic states, 2 runs (150 to 168 atoms): 1,926 to 2,498 s each on 16 vCPUs (Intel Xeon).", "optB88-vdW single point on a slab, with a search for lower electronic states, 2 runs (150 to 168 atoms): 264 to 325 s each on 16 vCPUs (AMD EPYC).", "RPBE single point on a slab, with a search for lower electronic states, 2 runs (150 to 168 atoms): 208 to 286 s each on 16 vCPUs (AMD EPYC, Intel Xeon).", "rev-vdW-DF2 single point on a slab, with a search for lower electronic states (150 atoms): 132 s on 16 vCPUs (AMD EPYC).", "a run of the DFT code that needed more memory (168 atoms): 1,516 s on 32 vCPUs (AMD EPYC).", "rev-vdW-DF2 single point on a slab, with a search for lower electronic states (168 atoms): 1,097 s on 60 vCPUs (Intel Xeon).", "rev-vdW-DF2 force constants of an adsorbate by finite differences in the DFT code, 3 runs (168 atoms): 4,872 to 5,994 s each on 16 vCPUs (Intel Xeon)."]}